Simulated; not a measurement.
{"formula": "DyCuCd", "space_group": "P-62m", "property": "electric field gradients and quadrupole couplings", "method": {"name": "r²SCAN", "program": "our DFT code", "known_error": "In our tests on 74 crystals, 83 quadrupole couplings of various elements lay typically 10% from the measured ones, and within 25% four times in five, though small ones can be far off."}, "notes": ["In our tests on five metals of lanthanides with 4f in the core, each relaxed in both codes, our DFT code's and VASP's gradients at atoms other than the lanthanide and Pt differed by up to a quarter, and small ones and their asymmetries by more.", "The remaining notes are on the crystal's structure and ground state.", "Dy is calculated as trivalent, with its 4f electrons held in the core, so their moment and levels are left out. Its PAW file is pslibrary's, regenerated with an added f projector that was set by agreement with VASP."], "caution": "Some of these results are doubtful; see the notes after them.", "values": {"sites": null}, "structure": {"cell": {"a": 7.391, "c": 3.89}, "sites": [["Dy", "3f", 0.412, 0, 0], ["Cu", "1a", 0, 0, 0], ["Cu", "2d", "1/3", "2/3", 0.5], ["Cd", "3g", 0.75, 0, 0.5]], "relaxed_in": "r²SCAN", "starting_structure": "a calculated one from the Materials Project"}, "ground_state": {"method": "r²SCAN", "program": "our DFT code", "energy_above_hull_meV_per_atom": 0, "magnetic_order_without_4f_moments": "none"}, "notes_on_the_results": {"notes": ["The gradients are for atoms at rest. Vzz is the tensor's principal value of largest size, in 10²¹ V/m², and η its asymmetry. C_Q is the size of eQVzz/h, for ⁶³Cu, which has spin 3/2 and Q = −220 mb (Stone, IAEA, INDC(NDS)-0833, 2021). A site's number counts its element's sites in the structure's order. None is given as a value, since a gradient at Cu didn't settle.", "The gradient at Cu1 didn't settle, since its Vzz of about −0.03 changes by 0.05 on a coarser mesh of k-points.", "At Cu2, Vzz = +3.31 along c and η = 0, so ⁶³Cu has C_Q = 17.6 MHz and its NQR line at 8.80 MHz.", "By Löwdin's projections, Cu2's d orbitals hold 9.71 electrons, and dxy + dx²−y² − (dxz + dyz)/2 − dz² is +0.02, with z along the axis of Vzz. These counts move charge from anions to cations, so they compare only between sites with like neighbours, and to about 0.03 electron. A positive imbalance makes Vzz more positive, but uneven p orbitals, which aren't counted, often outweigh it.", "Vzz at other sites: Dy −2.11 (with η = 0.87, so of unsure sign), Cd +1.53 (with η = 0.89, so of unsure sign). Vzz at Dy is unsure, since the 4f electrons are frozen as a round shell, which leaves out their own gradient.", "At another element's site that isn't called unsure, a coarser mesh of k-points may change the gradient by up to a quarter, or by 0.04 × 10²¹ V/m² where it is small."]}, "run_times": {"this_property": ["Our DFT code, r²SCAN single point with electric field gradients (9 atoms, 2,541 k-points): 43 s on 16 vCPUs (AMD EPYC).", "Our DFT code, r²SCAN single point with electric field gradients (9 atoms, 1,296 k-points): 68 s on 4 vCPUs (AMD EPYC).", "Our DFT code, r²SCAN single point (9 atoms, 637 k-points): 64 s on 4 vCPUs (AMD EPYC).", "Together these used 20 vCPU-minutes."]}}